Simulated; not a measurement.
{"formula": "Sc4CoRh2In", "space_group": "R-3m", "property": "altermagnetism and spin splitting", "method": {"name": "r²SCAN", "program": "dft", "known_error": "Its classing of a given order agreed with a second analysis for all 137 antiferromagnets in our tests, so it is as sure as the calculated order and structure."}, "notes": ["The remaining notes are on the crystal's structure and ground state.", "r²SCAN puts the magnetic metals Cr, Fe and Co too low in energy beside many of their compounds, so one that has been made can seem unstable, most of all where that element is among its competing phases.", "r²SCAN can give a metal moments that are too large, or that the real one lacks, and can choose the wrong order."], "values": {"is_altermagnet": false, "largest_spin_moment_within_a_sphere_μB": 1.51}, "structure": {"cell": {"a": 4.639, "c": 22.922}, "sites": [["Sc", "6c", 0, 0, 0.1163], ["Sc", "6c", 0, 0, 0.3689], ["Co", "3a", 0, 0, 0], ["Rh", "6c", 0, 0, 0.2499], ["In", "3b", 0, 0, 0.5]], "relaxed_in": "r²SCAN", "starting_structure": "a calculated one from the Alexandria database"}, "ground_state": {"method": "r²SCAN", "program": "dft", "energy_above_hull_meV_per_atom": 87, "magnetic_order": "antiferromagnetic"}, "notes_on_the_results": {"notes": ["In the calculated order, spins are parallel out to 8.04 Å, and opposed in all of the Co–Co pairs at 8.10 Å and in none at 9.28 Å. The real crystal's pattern can be another.", "It isn't an altermagnet, since a translation takes one spin's atoms to the other's, which makes the two spins' bands the same at every k-point. None of the orders that were searched is one."]}}